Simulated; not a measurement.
{"material": "amorphous SiO₂/largely crystalline HfO₂ with an oxide layer of 50% Ga and 50% In, at 10.9×10¹⁴ cations/cm²", "family": "thinner and thicker dipole layers between amorphous silica and largely crystalline hafnia", "design": {"dopant": "In", "codopant": "Ga", "share": 50, "cations": 12}, "added_cations_1e14_per_cm2": {"Ga": 5.44, "In": 5.44}, "method": "Learned potentials made this structure. NEP89 quenched the two films, and PET-MAD relaxed them, and then, with every mass set to 25 u, melted the middle of the stack at 5000 K, held it at 3200 K for 4.5 ps, cooled it to 1400 K in 9 ps and then to 100 K, and relaxed it. r²SCAN at 500 eV (PAW, Γ point, dipole correction) then relaxed it for up to 12 steps, towards 0.12 eV/Å. Atoms tagged 0 stayed where the potentials put them, and those tagged 2 moved as one body. The undoped stacks' and crystalline oxides' values were calculated beforehand in the DFT code, with the same PAW files. A threshold shift is the vacuum step of a blank, which is the same stack with a layer of HfO₂, less this stack's. The blank's layer has as many cations as this one. What HSE06 adds to the blank is taken from a blank with eight. No cell was tested for whether bonds still join the silica to the hafnia.", "check_against_measurements": "At this dose the method failed its check. With La, Al and Y, mean shifts from the blank were 0.37 V off, where predicting no shift gives 0.29, though the three came out in the measured order. From the stack with no layer, which wasn't the check's zero, they were 0.20 V off. The measured values were interpolated or scaled from other doses, and the other elements and quantities are unchecked at this one. No measured shift was compared for Ga. No measured shift was compared for In.", "limits": "There is no silicon channel, gate metal or fixed charge, and the layer was put at the interface by hand. The potentials have no explicit long-range electrostatics. PET-MAD's energies favour large dipoles more than r²SCAN's do, so it probably exaggerates differences between layers. The slab's free faces can set its gap. The melt's height is fixed by an assumed volume for each oxide, which the added thickness mostly repeats.", "note": "This is one small glass. Its step scatters from glass to glass by 0.6 to 1.2 V, depending on the layer, so only the mean of many is a prediction. A state's shares are as the DFT code divides it among the atoms, and another division would give other shares.", "zero_of_the_shifts": "The blank only adds HfO₂ to HfO₂, which should shift nothing, yet its vacuum step lies 0.41 ± 0.05 V from that of the stack with no layer, for an unknown cause. So the zero of these shifts is unsure by about that much, and those from the blank were mostly more negative than the measured ones. This layer's mean shift is negative from the blank and positive from the stack with no layer, so the calculation doesn't show which way it moves a threshold.", "threshold_shift_of_all_cells_V": {"mean": -0.045, "standard_error": 0.074, "cells": 126, "mean_from_the_stack_with_no_layer": 0.359}, "r2SCAN": {"vacuum_step_hafnia_less_silica_eV": -1.283, "slab_gap_eV": 3.126, "highest_filled_state_shares": {"Si": 0.01, "O": 0.94, "Hf": 0.03, "In": 0.01, "Ga": 0.01}, "lowest_empty_state_shares": {"Si": 0.05, "O": 0.54, "Hf": 0.01, "In": 0.32, "Ga": 0.08}, "threshold_shift_V": -0.233, "largest_force_left_eV_per_angstrom": 0.119, "dopants": {"Ga": {"effective_coordination_number": 4.43, "oxygen_bond_angstrom": 1.891, "share_of_its_oxygens_on_Si": 0.57, "share_of_its_oxygens_on_Hf": 0.3}, "In": {"effective_coordination_number": 4.3, "oxygen_bond_angstrom": 2.093, "share_of_its_oxygens_on_Si": 0.62, "share_of_its_oxygens_on_Hf": 0.21}}, "Si_O_Si_bridges": 37, "oxygens_on_one_Si": 22, "O_O_bonds": 0}, "structure_from_the_learned_potentials": {"cell_angstrom": [10.5, 10.5, 30.0], "elements": "Si Si O O O Si O Si Si O O Si O O Si O O O O O O Si O O Si Si Si Si O O O Si O O O O Si O Si O O O O O Si O O O Si O O Si O Si O O Si O O O Si O Si O O O O O Si O Si O Hf O Hf O O O O O O O O O Hf Hf Hf Hf O O O O O O O Hf Hf Hf O O O O O Hf Hf O O O O Hf O Hf O O O Hf O Hf Hf O Hf O O Hf O O O O Hf Hf Hf O Hf O O O O O Hf O Hf O O O In O O In O Ga O O O Ga In In O Ga O O O O O O O O O O Ga In Ga In Ga O", "tags": "110100111011100001001011010000100110001000000011011111000101111100111011111111111121212121222112112221222221222212122122121212212121112121111222111111111111111111111111111111", "positions_angstrom": [[10.376, 3.836, 12.359], [5.699, 7.494, 9.48], [6.332, 1.3, 5.171], [3.054, 8.495, 13.643], [5.314, 8.679, 8.378], [4.929, 1.329, 6.024], [4.64, 1.626, 11.716], [8.365, 3.141, 10.387], [1.547, 8.788, 14.038], [9.841, 3.925, 6.898], [0.482, 5.148, 13.128], [6.264, 1.479, 11.739], [5.75, 2.789, 16.911], [1.359, 10.039, 5.417], [8.41, 9.022, 7.365], [3.289, 8.158, 5.598], [5.456, 6.79, 6.394], [1.148, 3.351, 11.408], [3.045, 9.826, 7.61], [9.927, 9.384, 6.936], [4.436, 6.583, 9.996], [8.284, 3.799, 7.359], [2.984, 2.468, 9.841], [10.162, 2.445, 13.171], [10.483, 0.13, 6.063], [9.424, 8.654, 12.895], [7.74, 1.018, 5.945], [6.879, 6.454, 7.089], [4.402, 2.863, 6.105], [0.426, 1.409, 6.933], [8.881, 9.188, 11.455], [3.821, 6.833, 6.377], [3.861, 0.31, 5.334], [7.638, 7.876, 19.177], [9.188, 1.732, 10.363], [8.003, 7.577, 6.76], [0.567, 2.962, 7.324], [3.082, 6.84, 7.855], [1.744, 3.508, 9.924], [7.867, 2.301, 6.932], [8.279, 9.181, 8.957], [9.19, 0.723, 5.191], [6.716, 6.516, 8.708], [3.444, 5.372, 5.75], [4.472, 10.071, 8.384], [1.948, 3.514, 6.75], [6.533, 1.29, 13.355], [4.079, 0.0, 9.869], [2.856, 9.693, 5.98], [0.476, 4.598, 15.514], [6.916, 2.806, 11.077], [3.406, 5.773, 9.022], [6.502, 8.192, 10.692], [0.487, 3.432, 16.633], [8.104, 3.951, 8.951], [0.556, 2.949, 8.942], [3.469, 4.04, 6.7], [0.527, 8.98, 12.748], [7.447, 10.14, 6.727], [8.85, 9.763, 13.991], [6.697, 5.203, 14.804], [2.115, 0.606, 11.544], [3.519, 6.539, 16.817], [6.403, 6.604, 14.087], [3.98, 4.497, 8.205], [5.157, 0.792, 7.558], [2.145, 5.09, 9.784], [6.834, 0.211, 10.872], [3.399, 1.173, 10.764], [7.414, 4.981, 6.664], [7.628, 9.361, 10.449], [9.094, 7.172, 13.289], [7.559, 6.445, 20.593], [7.804, 5.123, 18.742], [7.628, 1.299, 20.729], [2.591, 5.414, 20.535], [9.373, 0.123, 20.968], [5.734, 9.479, 14.984], [5.951, 7.853, 21.195], [3.919, 0.819, 15.553], [9.243, 5.347, 20.92], [9.301, 2.63, 21.176], [2.389, 9.561, 24.821], [5.723, 5.47, 20.187], [2.387, 2.877, 23.295], [2.229, 3.823, 19.296], [5.886, 8.126, 23.301], [9.404, 9.178, 19.457], [4.137, 6.722, 22.815], [7.585, 2.575, 19.112], [9.388, 9.557, 24.825], [7.636, 9.244, 23.008], [2.386, 1.501, 24.768], [9.404, 7.873, 21.119], [5.973, 2.605, 21.265], [4.139, 0.212, 24.392], [2.278, 9.094, 19.14], [9.358, 3.832, 19.526], [2.387, 6.751, 24.77], [0.637, 9.244, 23.005], [0.64, 6.723, 22.814], [1.306, 10.265, 14.779], [0.637, 3.994, 23.002], [5.887, 2.878, 23.295], [7.638, 0.21, 24.394], [2.385, 4.309, 24.822], [7.636, 6.724, 22.814], [2.295, 7.878, 21.113], [4.136, 1.473, 22.811], [7.638, 5.461, 24.394], [0.64, 1.472, 22.809], [9.387, 2.877, 23.295], [0.586, 1.883, 16.038], [5.888, 4.306, 24.824], [5.772, 0.176, 20.644], [4.137, 5.461, 24.396], [7.638, 1.473, 22.811], [6.03, 9.126, 19.419], [0.638, 5.46, 24.393], [9.388, 6.748, 24.768], [0.729, 1.146, 20.702], [4.138, 3.995, 23.007], [0.487, 7.777, 19.097], [9.387, 8.127, 23.299], [2.776, 0.208, 20.355], [4.14, 9.247, 23.004], [9.387, 1.497, 24.764], [0.514, 5.039, 19.228], [2.388, 8.127, 23.298], [4.245, 1.63, 20.716], [0.638, 0.212, 24.391], [2.114, 7.02, 17.434], [4.131, 6.694, 20.706], [9.519, 3.641, 17.351], [5.887, 9.555, 24.829], [2.925, 2.807, 14.303], [9.388, 4.307, 24.822], [2.38, 2.641, 21.138], [5.744, 4.312, 18.309], [2.713, 9.78, 17.402], [0.602, 6.488, 20.66], [5.888, 1.495, 24.762], [7.638, 3.995, 23.005], [5.884, 6.746, 24.77], [5.029, 2.421, 14.874], [0.842, 7.658, 15.0], [5.78, 4.085, 14.126], [4.783, 7.699, 14.353], [4.206, 3.052, 19.228], [4.346, 9.749, 16.498], [9.89, 9.164, 17.247], [3.492, 5.923, 15.272], [0.608, 10.275, 19.263], [2.208, 1.345, 15.216], [0.178, 1.12, 11.624], [6.962, 1.251, 17.555], [5.515, 10.247, 17.818], [0.421, 7.62, 16.934], [1.941, 3.608, 17.319], [4.209, 8.163, 19.298], [4.146, 5.463, 17.889], [6.55, 5.272, 16.504], [0.561, 2.533, 19.309], [7.988, 0.857, 15.85], [9.148, 4.21, 11.369], [7.782, 10.428, 19.05], [4.488, 7.819, 16.499], [8.32, 4.884, 14.843], [8.42, 5.186, 16.898], [2.173, 4.684, 14.38], [7.16, 10.428, 14.456], [9.92, 0.088, 15.797], [9.822, 6.051, 14.548], [9.504, 6.557, 16.424]]}, "structure_after_r2SCAN": {"cell_angstrom": [10.5, 10.5, 30.0], "elements": "Si Si O O O Si O Si Si O O Si O O Si O O O O O O Si O O Si Si Si Si O O O Si O O O O Si O Si O O O O O Si O O O Si O O Si O Si O O Si O O O Si O Si O O O O O Si O Si O Hf O Hf O O O O O O O O O Hf Hf Hf Hf O O O O O O O Hf Hf Hf O O O O O Hf Hf O O O O Hf O Hf O O O Hf O Hf Hf O Hf O O Hf O O O O Hf Hf Hf O Hf O O O O O Hf O Hf O O O In O O In O Ga O O O Ga In In O Ga O O O O O O O O O O Ga In Ga In Ga O", "tags": "110100111011100001001011010000100110001000000011011111000101111100111011111111111121212121222112112221222221222212122122121212212121112121111222111111111111111111111111111111", "positions_angstrom": [[10.352, 3.844, 12.339], [5.698, 7.494, 9.481], [6.332, 1.3, 5.171], [3.02, 8.759, 13.505], [5.314, 8.679, 8.378], [4.929, 1.329, 6.024], [4.598, 1.646, 11.716], [8.342, 3.137, 10.381], [1.53, 9.086, 13.936], [9.841, 3.925, 6.898], [0.423, 5.214, 13.041], [6.218, 1.533, 11.681], [5.747, 3.066, 16.857], [1.359, 10.039, 5.417], [8.41, 9.022, 7.365], [3.289, 8.158, 5.598], [5.456, 6.79, 6.394], [1.133, 3.376, 11.411], [3.045, 9.826, 7.61], [9.927, 9.384, 6.936], [4.438, 6.581, 9.996], [8.284, 3.799, 7.359], [2.989, 2.5, 9.826], [10.162, 2.473, 13.195], [10.483, 0.13, 6.063], [9.371, 8.821, 12.881], [7.74, 1.018, 5.945], [6.879, 6.454, 7.089], [4.402, 2.863, 6.105], [0.426, 1.409, 6.933], [8.796, 9.353, 11.464], [3.821, 6.833, 6.377], [3.861, 0.31, 5.334], [7.656, 8.184, 19.122], [9.162, 1.728, 10.411], [8.003, 7.577, 6.76], [0.567, 2.962, 7.324], [3.082, 6.84, 7.855], [1.73, 3.512, 9.93], [7.867, 2.301, 6.932], [8.279, 9.181, 8.957], [9.19, 0.723, 5.191], [6.716, 6.516, 8.708], [3.444, 5.372, 5.75], [4.472, 10.071, 8.384], [1.948, 3.514, 6.75], [6.554, 1.438, 13.289], [4.058, 0.012, 9.859], [2.856, 9.693, 5.98], [0.513, 4.874, 15.45], [6.85, 2.844, 10.985], [3.403, 5.771, 9.023], [6.496, 8.208, 10.687], [0.504, 3.72, 16.584], [8.104, 3.951, 8.951], [0.556, 2.949, 8.942], [3.469, 4.04, 6.7], [0.442, 9.315, 12.671], [7.447, 10.14, 6.727], [8.797, 9.876, 14.016], [6.678, 5.446, 14.732], [2.081, 0.659, 11.502], [3.446, 6.755, 16.68], [6.382, 6.846, 14.009], [3.98, 4.497, 8.205], [5.157, 0.792, 7.558], [2.141, 5.098, 9.787], [6.73, 0.251, 10.794], [3.375, 1.195, 10.742], [7.414, 4.981, 6.664], [7.572, 9.418, 10.416], [9.154, 7.304, 13.185], [7.562, 6.761, 20.535], [7.808, 5.43, 18.674], [7.639, 1.612, 20.682], [2.613, 5.753, 20.463], [9.378, 0.431, 20.919], [5.654, 9.706, 14.898], [5.965, 8.177, 21.139], [3.903, 1.093, 15.557], [9.235, 5.666, 20.862], [9.311, 2.944, 21.124], [2.4, 9.879, 24.774], [5.717, 5.811, 20.093], [2.398, 3.195, 23.248], [2.236, 4.146, 19.246], [5.898, 8.444, 23.254], [9.427, 9.495, 19.397], [4.148, 7.041, 22.768], [7.61, 2.872, 19.059], [9.4, 9.875, 24.778], [7.648, 9.563, 22.961], [2.398, 1.819, 24.721], [9.43, 8.19, 21.061], [5.986, 2.924, 21.214], [4.15, 0.53, 24.346], [2.28, 9.442, 19.14], [9.364, 4.149, 19.473], [2.399, 7.069, 24.723], [0.648, 9.562, 22.958], [0.651, 7.042, 22.767], [1.298, 10.562, 14.674], [0.648, 4.312, 22.955], [5.898, 3.196, 23.248], [7.65, 0.528, 24.347], [2.396, 4.628, 24.775], [7.647, 7.043, 22.768], [2.313, 8.209, 21.07], [4.147, 1.792, 22.764], [7.649, 5.779, 24.347], [0.651, 1.791, 22.762], [9.399, 3.195, 23.248], [0.597, 2.159, 16.012], [5.9, 4.624, 24.777], [5.753, 0.51, 20.53], [4.148, 5.779, 24.349], [7.65, 1.791, 22.764], [6.04, 9.424, 19.348], [0.649, 5.778, 24.346], [9.399, 7.066, 24.721], [0.722, 1.48, 20.656], [4.149, 4.313, 22.96], [0.538, 8.102, 19.046], [9.399, 8.445, 23.252], [2.766, 0.551, 20.334], [4.152, 9.565, 22.957], [9.399, 1.815, 24.717], [0.523, 5.356, 19.198], [2.4, 8.445, 23.251], [4.256, 1.968, 20.673], [0.65, 0.53, 24.344], [2.016, 7.158, 17.266], [4.142, 7.028, 20.663], [9.541, 3.952, 17.301], [5.898, 9.873, 24.782], [2.936, 3.031, 14.21], [9.399, 4.626, 24.775], [2.388, 2.982, 21.087], [5.724, 4.616, 18.226], [2.696, 10.005, 17.354], [0.61, 6.814, 20.61], [5.9, 1.813, 24.715], [7.649, 4.313, 22.958], [5.896, 7.064, 24.723], [5.036, 2.646, 14.807], [0.812, 7.968, 14.877], [5.768, 4.316, 14.061], [4.734, 7.923, 14.254], [4.214, 3.37, 19.174], [4.319, 9.981, 16.439], [9.903, 9.455, 17.178], [3.463, 6.149, 15.125], [0.609, 10.617, 19.207], [2.205, 1.617, 15.157], [0.115, 1.043, 11.706], [6.966, 1.543, 17.509], [5.565, 10.468, 17.692], [0.398, 7.906, 16.819], [1.949, 3.894, 17.276], [4.211, 8.477, 19.238], [4.112, 5.725, 17.771], [6.524, 5.556, 16.428], [0.566, 2.854, 19.257], [7.959, 1.09, 15.789], [9.098, 4.202, 11.38], [7.791, 10.733, 19.003], [4.392, 8.055, 16.383], [8.295, 5.086, 14.793], [8.398, 5.475, 16.835], [2.164, 4.892, 14.219], [7.127, 10.606, 14.439], [9.912, 0.382, 15.717], [9.816, 6.196, 14.48], [9.478, 6.833, 16.308]]}, "run_times": ["melt and quench of 2 cells with the learned potential PET-MAD, 64 runs (174 atoms): 2,272 to 5,808 s each on 4 vCPUs (AMD EPYC, Intel Xeon).", "r²SCAN relaxation, 127 runs (174 atoms): 98 to 1,355 s each on 16 vCPUs (AMD EPYC, Intel Xeon).", "HSE06 single point, 4 runs (174 atoms): 565 to 763 s each on 16 vCPUs (AMD EPYC)."]}